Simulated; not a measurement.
{"formula": "CaLa2TiO6", "space_group": "P2_1/c", "property": "dielectric response", "method": {"name": "r²SCAN perturbation theory, at 0 K", "program": "dft", "known_error": "In our tests against measurements, in r²SCAN, electronic permittivities under 5, in transition metals' compounds, were typically 10% off (4 crystals), and static ones from 20 to 40 were 16% off (20, mostly measured at room temperature)."}, "notes": ["The indices and the reflectance, at normal incidence, hold well below the gap and above the vibrations, and the polarisability is by Clausius and Mossotti's relation. A single permittivity is a mean over directions, and the single index and the reflectance follow from the mean electronic permittivity. The principal indices are listed lowest first, and the birefringence is their spread.", "Tensors have x along a and y in the plane of a and b, and a Born tensor is that of the atom at its site's listed position, with a row for each direction of the field. An element's sites are numbered in the structure's order.", "The listed frequencies are harmonic, at Γ and transverse, with each degenerate set given once. Stability away from Γ wasn't calculated.", "The remaining notes are on the crystal's structure and ground state.", "In a wide-gap oxide of Ti, V, Nb, Ta, Mo or W, the gap in r²SCAN is typically 0 to 15% below the measured edge of absorption, by our tests."], "caution": "Some of these results are doubtful; see the notes after them.", "structure": {"cell": {"a": 5.677, "b": 5.876, "c": 9.906, "beta": 124.73}, "sites": [["Ca", "2a", 0, 0, 0], ["La", "4e", 0.2616, 0.0514, 0.7481], ["Ti", "2d", 0.5, 0, 0.5], ["O", "4e", 0.164, 0.0421, 0.2707], ["O", "4e", 0.2713, 0.6818, 0.0517], ["O", "4e", 0.3837, 0.2202, 0.0619]], "relaxed_in": "r²SCAN", "starting_structure": "a calculated one from the Alexandria database"}, "values": {"static_permittivity": 33.9, "electronic_permittivity": 4.7, "ionic_permittivity": 29.2, "refractive_index": 2.17, "principal_refractive_indices": [2.139, 2.176, 2.19], "birefringence": 0.051, "reflectance_below_the_gap": 0.136, "electronic_polarisability_Å3_per_formula_unit": 17.9, "static_permittivity_tensor": [[34.8, 0, 1.2], [0, 31.6, 0], [1.2, 0, 35.4]], "electronic_permittivity_tensor": [[4.78, 0, -0.06], [0, 4.73, 0], [-0.06, 0, 4.6]], "born_charges_e": [{"site": "Ca", "mean": 2.7, "tensor": [[2.67, -0.17, 0.19], [0.02, 2.75, 0.12], [-0.06, 0.13, 2.66]]}, {"site": "La", "mean": 4.19, "tensor": [[4.4, -0.34, -0.23], [-0.16, 4.26, 0.02], [0.1, 0.29, 3.91]]}, {"site": "Ti", "mean": 5.35, "tensor": [[5.46, -0.03, 0.2], [-0.49, 5.25, -0.24], [-0.54, 0.04, 5.33]]}, {"site": "O1", "mean": -2.77, "tensor": [[-2.79, -0.38, -0.56], [-0.35, -2.28, 0.28], [-0.52, 0.26, -3.24]]}, {"site": "O2", "mean": -2.71, "tensor": [[-3.21, 0.44, 0.33], [0.42, -2.59, -0.11], [0.41, 0, -2.33]]}, {"site": "O3", "mean": -2.73, "tensor": [[-2.46, -0.42, 0.27], [-0.46, -3.39, 0.58], [0.31, 0.62, -2.34]]}], "infrared_active_frequencies_cm-1": [84, 89, 89, 129, 149, 154, 166, 173, 183, 217, 238, 251, 254, 271, 276, 295, 306, 308, 316, 327, 331, 343, 346, 381, 410, 432, 443, 454, 464, 471, 483, 503, 540], "permittivity_that_each_adds": [0.04, 1.59, 0.01, 5.4, 1.22, 5.65, 3.87, 0.43, 0.13, 1.04, 0.0, 1.22, 0.75, 0.77, 0.84, 0.0, 0.76, 0.29, 0.8, 0.02, 0.68, 1.05, 1.47, 0.29, 0.3, 0.04, 0.02, 0.08, 0.12, 0.1, 0.1, 0.14, 0.01], "other_optical_frequencies_cm-1": [98, 103, 119, 119, 135, 148, 178, 199, 233, 234, 288, 312, 360, 370, 416, 419, 420, 451, 461, 476, 508, 568, 672, 672], "highest_polar_longitudinal_frequency_cm-1": 654}, "ground_state": {"method": "r²SCAN", "program": "dft", "energy_above_hull_meV_per_atom": 6, "magnetic_order": "none"}, "notes_on_the_results": {"notes": ["The k-mesh may be coarse for the vibrations. It wasn't refined further, since a small error in their forces would change the static permittivity by under 4%.", "Of the 29.2 that the ions add to the mean permittivity, 5.65 comes from the vibration at 154 cm⁻¹ (kinetic energy 56% O and 31% La), 5.40 from that at 129 cm⁻¹ (62% O, 23% La and 14% Ti) and 3.87 from that at 166 cm⁻¹ (44% O, 30% La and 17% Ti). The lowest vibration that adds 0.1 or more is at 89 cm⁻¹ (82% La), and adds 1.59. The polar vibrations' mean frequency, weighted by what each adds and taken over inverse squares, is 162 cm⁻¹.", "The lowest optical vibration's kinetic energy is 82% La, and the highest one's 100% O.", "The structure's symmetry forbids piezoelectricity."]}, "run_times": {"this_property": ["r²SCAN DFPT Γ-point phonons, permittivity and Born charges with their ground state (20 atoms, 36 k-points, further k-points of its own for the field's response): 42 s on 16 vCPUs (AMD EPYC)."]}}